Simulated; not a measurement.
{"formula": "Cs2AgInCl6", "space_group": "Fm-3m", "property": "the band gap in LAK, TASK, mTASK or HLE17, semilocal stand-ins for a hybrid", "method": {"name": "a meta-GGA made for gaps, starting from the crystal as relaxed in r²SCAN+rVV10", "program": "VASP 6.6.1", "settings": {"functional": "TASK"}, "run_in": "TASK", "in_general": "Each meta-GGA is self-consistent on the ground state's structure and magnetic order, without spin–orbit coupling. In our tests against measured gaps, mean errors for s–p semiconductors and wide-gap insulators were: TASK +0.1 and −0.5 eV, mTASK +0.4 and +0.5, LAK −0.2 and −2.4, HLE17 −0.3 and −1.7, and r²SCAN −0.6 and −2.5. All were low for oxides with empty d shells, and TASK averaged −0.7 in oxides and fluorides. VASP gives the levels, and our own scripts find the band edges. Any check in GPAW calls Libxc through a wrapper of our own for LAK and HLE17, and makes some of its PAW files afresh."}, "values": {"band_gap_in_TASK_in_eV": 2.32, "excess_of_the_least_direct_gap_over_the_band_gap_in_TASK_in_eV": 0}, "structure": {"cell": {"a": 10.423}, "sites": [["Cs", "8c", 0.25, 0.25, 0.25], ["Ag", "4a", 0, 0, 0], ["In", "4b", 0.5, 0.5, 0.5], ["Cl", "24e", 0.2576, 0, 0]], "relaxed_in": "r²SCAN+rVV10", "starting_structure": "a measured one from the Crystallography Open Database"}, "notes_on_the_results": {"notes": ["Band gap in TASK, by VASP, on the structure that r²SCAN+rVV10 gave: 2.32 eV, direct, at Γ.", "Band gap in r²SCAN+rVV10 itself, by our DFT code in the ground state: 1.54 eV, direct, at Γ."]}, "run_times": {"this_calculation": ["VASP, TASK ground state and band-edge search (10 atoms, 3×3×3 k-mesh): 2.1 min on 16 vCPUs (AMD EPYC)."]}}